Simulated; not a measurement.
{"formula": "Ba8SrB6N12", "space_group": "Pm-3m", "property": "electronic permittivity and Born charges", "method": {"name": "HSE06 perturbation theory, with the ions held, on the structure from r²SCAN", "program": "dft", "known_error": "In our tests of HSE06 on 19 crystals without moments, the electronic permittivity was typically 2% from the measured one, and at worst 35% too low."}, "notes": ["The indices and the reflectance, at normal incidence, hold well below the gap and above the vibrations, and the polarisability is by Clausius and Mossotti's relation.", "Tensors have x along a and y in the plane of a and b, and a Born tensor is that of the atom at its site's listed position, with a row for each direction of the field. An element's sites are numbered in the structure's order.", "The structure's stability wasn't tested in HSE06.", "The remaining notes are on the crystal's structure and ground state.", "The gap in r²SCAN is typically 20 to 30% too narrow, by our tests."], "structure": {"cell": {"a": 7.973}, "sites": [["Ba", "8g", 0.2619, 0.2619, 0.2619], ["Sr", "1a", 0, 0, 0], ["B", "3c", 0, 0.5, 0.5], ["B", "3d", 0.5, 0, 0], ["N", "6e", 0.3306, 0, 0], ["N", "6f", 0.1681, 0.5, 0.5]], "relaxed_in": "r²SCAN", "starting_structure": "a calculated one from the Materials Project"}, "values": {"electronic_permittivity": 3.95, "refractive_index": 1.99, "principal_refractive_indices": [1.986, 1.986, 1.986], "birefringence": 0.0, "reflectance_below_the_gap": 0.109, "electronic_polarisability_Å3_per_formula_unit": 60.0, "electronic_permittivity_tensor": [[3.95, 0, 0], [0, 3.95, 0], [0, 0, 3.95]], "born_charges_e": [{"site": "Ba", "mean": 2.66, "tensor": [[2.66, -0.07, -0.07], [-0.07, 2.66, -0.07], [-0.07, -0.07, 2.66]]}, {"site": "Sr", "mean": 2.98}, {"site": "B1", "mean": 0.87, "tensor": [[3.52, 0, 0], [0, -0.46, 0], [0, 0, -0.46]]}, {"site": "B2", "mean": 0.94, "tensor": [[3.73, 0, 0], [0, -0.46, 0], [0, 0, -0.46]]}, {"site": "N1", "mean": -2.53, "tensor": [[-3.84, 0, 0], [0, -1.88, 0], [0, 0, -1.88]]}, {"site": "N2", "mean": -2.42, "tensor": [[-3.11, 0, 0], [0, -2.07, 0], [0, 0, -2.07]]}]}, "ground_state": {"method": "r²SCAN", "program": "dft", "energy_above_hull_meV_per_atom": 0, "magnetic_order": "none"}, "run_times": {"this_property": ["HSE06 single point (27 atoms, 3×3×3 k-mesh): 22 s on 16 vCPUs (AMD EPYC).", "HSE06 DFPT permittivity and Born charges with their ground state (27 atoms, 3×3×3 k-mesh, further k-points of its own for the field's response): 85 s on 32 vCPUs (Intel Xeon).", "Together these used 51 vCPU-minutes."]}}